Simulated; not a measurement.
{"step": "CH3CCH3* → CH3CCH2* + H*", "face": "W(110)", "about": "Part of a network of reactions for the thermal atomic layer deposition of W on itself. The slab was cut from the crystal at rev-vdW-DF2's lattice (a = 3.172 Å), and is 6.7 Å thick, with its lowest 50% of atoms held. In rev-vdW-DF2's tests of this slab with Cl, CO and an adatom, a finer k-mesh than the energies' moved an energy of adsorption by up to 0.04 eV (2.1%), a wider cell (where the site was the same) by 0.010 eV (0.5%), and more held layers by 0.02 eV (0.8%), where the percentages are of those energies' mean size.", "method": "Plane-wave PAW DFT in our DFT code. rev-vdW-DF2 made the structures and vibrations, from starts that learned potentials proposed, and r²SCAN+rVV10, optB88-vdW and RPBE are single points on those structures. optB88-vdW is close kin to rev-vdW-DF2, so their agreement shows little, and RPBE has no dispersion, so it binds large fragments too weakly. A star marks what is adsorbed. Each fragment is alone in its cell on a clean face, where a film that grows is crowded and rough. Energies are electronic, with no zero-point energy unless they say so. The slab is W64, with its lowest 32 atoms held, in a cell of 1.14 nm² by 22.5 Å, with a dipole correction. Its k-mesh is 3×3 for structures and 3×3 for energies, which are extrapolated from a Gaussian smearing of 0.2 eV. Each energy had a search for lower electronic states. rev-vdW-DF2's also tested for a magnet, and the other methods have spin only where it found one. Wavenumbers are with the slab held still, so by the reduced mass the stretch of a bond to one of its atoms is too low, by up to about half where that atom is much the lighter. Reactants and products are each at their lowest found, and apart, from runs that aren't among those timed here. Atoms count as bonded within 1.22 times the sum of their covalent radii plus 0.1 Å, and hollows of different stacking aren't told apart.", "search": "The learned potential PET-MAD began 18 scans and 40 guesses with the bonds half made, and refined the lowest, which it also tried at 24 other places. Another learned potential climbed from 32 copies of the lowest tops. DFT tried 3 of the lowest paths, and a lower one may exist. Moves between sites and conformers are taken to be faster than the step. One calculator jumped between all these structures, which is the likely cause of any warning on its trajectory's energy.", "known_errors": ["Against 15 barriers of small molecules on Ru, Rh, Ir and NiAl, derived from measurements (three are those of functionals that match molecular beams, one of them RPBE), the mean absolute error was 0.41 eV (46% of the mean size) in rev-vdW-DF2, 0.50 (55%) in r²SCAN+rVV10, 0.35 (39%) in optB88-vdW and 0.16 (18%) in RPBE. On average rev-vdW-DF2 put the 7 from the gas 0.56 eV (77%) too low, the 5 splittings on the surface 0.29 eV (31%) too low and the 3 recombinations 0.28 eV (22%) too high. In rev-vdW-DF2, 29 differences between them of over 0.2 eV (0.87 on average) were 58% off, and 86% had the right sign. So rev-vdW-DF2 missed our pass mark (0.2 eV and 25%, with differences under 50% off and 85% right in sign). RPBE met it. Trends between faces are barely tested. No measured case had a halogen, a precursor or a large ligand, or was on Mo or a silicide.", "A random 162 steps were searched again on PET-MAD alone, about three times as hard and from another seed. In rev-vdW-DF2 its top was over 0.1 eV lower (about 14% of a typical barrier) in 24, and that much higher in 11. Only 10 of the lower ones were converged saddles that lead to the products, and those were at most 0.5 eV lower.", "As a test of the program alone, VASP made r²SCAN+rVV10 single points on the same structures for 1099 steps of smaller fragments without spin. Its barriers differed from our DFT code's by a mean 0.004 eV (0.6% of their mean size), and by at most 0.03."], "outcome": "The top is a saddle that was converged on DFT's forces, with a negative curvature along its mode. DFT relaxations from its two sides gave the structures before and after it. Those could stop at 0.05 eV/Å, so either may be a shelf and no true minimum.", "top_above_the_reactants_eV": {"rev-vdW-DF2": 0.02, "r²SCAN+rVV10": 0.01, "optB88-vdW": 0.05, "RPBE": 0.03, "range": "0.04 eV, of values near zero (0.04 eV without RPBE)"}, "reaction_energy_eV": {"rev-vdW-DF2": -1.18, "r²SCAN+rVV10": -1.3, "optB88-vdW": -1.15, "RPBE": -1.17, "range": "0.15 eV, 13% of their mean size (0.15 eV without RPBE)", "signs": "agree"}, "rates": {"about": "By transition-state theory, at kT/h over the highest in free energy of the top and the two sides, with no tunnelling, diffusion or count of equivalent paths. Where two fragments meet, a constant is per site, and is to be multiplied by both coverages. The adsorbate's atoms vibrate harmonically on a rigid slab, with imaginary modes and those under 50 cm⁻¹ raised to that, which understates the entropy of what is loosely bound.", "°C": [200, 300, 400], "forward": {"rev-vdW-DF2_zero_point_change_to_the_top_eV": -0.08, "rev-vdW-DF2_prefactor_over_the_top_at_300_°C_per_s": "5.6e+12", "log10_rate_constant_per_s": {"rev-vdW-DF2": [13.0, 13.1, 13.1], "r²SCAN+rVV10": [13.0, 13.1, 13.1], "optB88-vdW": [13.0, 13.0, 13.0], "RPBE": [13.0, 13.1, 13.1], "range": [0.0, 0.1, 0.1], "range_without_RPBE": [0.0, 0.1, 0.1]}}, "backward": {"rev-vdW-DF2_zero_point_change_to_the_top_eV": 0.01, "rev-vdW-DF2_prefactor_over_the_top_at_300_°C_per_s": "9.1e+12", "log10_rate_constant_per_s": {"rev-vdW-DF2": [-0.3, 2.1, 3.8], "r²SCAN+rVV10": [-1.6, 1.1, 3.0], "optB88-vdW": [0.0, 2.3, 4.0], "RPBE": [-0.2, 2.2, 3.9], "range": [1.6, 1.2, 1.0], "range_without_RPBE": [1.6, 1.2, 1.0]}}}, "in_rev-vdW-DF2": {"apart": {"CH3CCH3*": "C to 1 W (×2); H to 1 W (×2); C to 3 W", "CH3CCH2*": "C to 2 W; H to 1 W; C to 3 W; C to 1 W", "H*": "H to 3 W"}, "along_the_path": {"before": {"eV_against_the_top_on_the_structures_mesh": -0.02, "parting_C6–H8_Å": 1.21, "bonded": "C to 1 W (×2); H to 1 W (×2); C to 3 W"}, "top": {"eV_against_the_top_on_the_structures_mesh": 0.0, "parting_C6–H8_Å": 1.36, "bonded": "C to 1 W; H to 1 W (×3); C to 3 W; C to 2 W"}, "after": {"eV_against_the_top_on_the_structures_mesh": -1.14, "parting_C6–H8_Å": 2.87, "bonded": "C to 1 W; C to 3 W; C to 2 W; H to 3 W; H to 1 W"}}, "at_the_top": {"bonds_to_the_slab_Å": {"C1–W(s)": [2.61], "H4–W(s)": [2.16], "C5–W(s)": [2.22, 2.3, 2.35], "C6–W(s)": [2.31, 2.67], "H8–W(s)": [1.85], "H9–W(s)": [2.09]}, "own_bonds_Å": {"C1–H2": 1.1, "C1–H3": 1.1, "C1–H4": 1.14, "C1–C5": 1.53, "C5–C6": 1.49, "C6–H7": 1.11, "C6–H8": 1.36, "C6–H9": 1.15}, "bader_charge_e": -0.9, "bader_charges_e": {"C1": -0.03, "H2": 0.04, "H3": 0.02, "H4": -0.03, "C5": -0.63, "C6": -0.2, "H7": 0.07, "H8": -0.09, "H9": -0.04}, "work_function_eV": {"clean": 5.02, "with_it": 4.32}, "d_band_centre_of_the_bonded_atoms_when_clean_eV": 0.0, "largest_move_of_a_slab_atom_Å": 0.09, "wavenumbers_cm-1": "590i 151 167 228 259 294 354 400 493 627 844 909 963 989 1049 1100 1126 1320 1373 1470 1478 1688 2396 2543 2912 2929 2995", "structure_Å": "C1 0.00 0.00 2.60; H2 -0.53 -0.74 3.21; H3 0.50 0.75 3.23; H4 0.86 -0.60 2.15; C5 -0.95 0.65 1.59; C6 -1.54 1.93 2.04; H7 -1.32 2.20 3.09; H8 -1.13 3.14 1.60; H9 -2.69 2.02 2.01; W(s) 0.51 -0.24 0.05; W(s) -2.25 -0.27 0.04; W(s) -0.39 2.36 0.09; W(s) -3.22 2.39 0.01"}}, "run_times": ["a search for a fragment's poses with the learned potential PET-MAD (73 atoms): 345 s on 16 vCPUs (Intel Xeon).", "a search for a step's saddles with the learned potential PET-MAD (73 atoms): 649 s on 16 vCPUs (Intel Xeon).", "rev-vdW-DF2 search for a saddle and its ends in our DFT code, with the learned potential PET-MAD choosing the steps, 2 runs (73 atoms): 901 to 912 s each on 16 vCPUs (AMD EPYC, Intel Xeon).", "rev-vdW-DF2 relaxation of a slab in our DFT code (64 atoms): 78 s on 16 vCPUs (Intel Xeon).", "rev-vdW-DF2 single point on a slab in our DFT code, with a search for lower electronic states, 3 runs (64 to 73 atoms): 35 to 473 s each on 16 vCPUs (AMD EPYC, Intel Xeon).", "r²SCAN+rVV10 single point on a slab in our DFT code, with a search for lower electronic states, 2 runs (64 to 73 atoms): 131 to 196 s each on 16 vCPUs (AMD EPYC, Intel Xeon).", "optB88-vdW single point on a slab in our DFT code, with a search for lower electronic states, 2 runs (64 to 73 atoms): 75 to 126 s each on 16 vCPUs (AMD EPYC, Intel Xeon).", "RPBE single point on a slab in our DFT code, with a search for lower electronic states, 2 runs (64 to 73 atoms): 36 to 61 s each on 16 vCPUs (AMD EPYC).", "searches for saddles and their ends with a learned potential, and not DFT (73 atoms): 21 s on one shared H100.", "rev-vdW-DF2 force constants of an adsorbate by finite differences in our DFT code, 2 runs (73 atoms): 690 to 869 s each on 16 vCPUs (AMD EPYC)."]}